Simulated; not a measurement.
{"material": "amorphous Ti₀.₈Zr₀.₂O₂ on GaN", "family": "amorphous insulators on GaN and silicon carbide", "design": {"channel": "GaN", "host": "Ti", "guest": "Zr", "share": 0.2, "nitrogen": 0}, "what": "one cell of amorphous Ti₀.₈Zr₀.₂O₂", "formula": "Ti28Zr7O70", "method": "Quenched from the melt with the learned potential PET-MAD, which also gave the vibrations, and relaxed with its cell in r²SCAN (our DFT code). The gap with vibrations is from one snapshot, so its difference from the gap at rest is noisy. A gap is at Γ. It passes over one filled level for every 20 anions, and up to as many empty ones that are spread over fewer than ten atoms. Our DFT code is version 0.2.0, and VASP is version 6.6.1, in our patched build r10. PET-MAD gives forces in two ways, as the gradient of its energy and by a quicker direct prediction, which needn't agree with it. This cell was quenched with the gradient, and the glasses in the method's own check against measurements with the direct forces. The optical permittivity is from r²SCAN in VASP.", "check_against_measurements": {"summary": "Barriers for holes were compared with 18 photoemission values from three groups, mostly of simple oxides on GaN. A change of insulator within one group's values was 0.63 eV off, against 1.03 eV for predicting no change, but among the metal oxides alone it was hardly better than predicting no change. Barriers for electrons failed the same check (1.6 eV off, no better than no change), and oxynitrides, the interface's own dipole and the other properties are unchecked.", "properties": {"barrier for holes": {"bar": "missed, with an error in a change of 0.63 eV, where 0.5 was allowed and predicting no change gives 1.03", "least_change_taken_as_resolved": "0.65 eV"}}, "failed": {"barrier for electrons": "an error in a change of 1.63 eV, against a bar of 0.50 and 1.60 for predicting no change"}}, "known_limit": "Against 12 measured cases on GaN and SiC, ten of this method's conduction edges were within about 0.8 eV, as often high as low. MgO's was about 3 eV too low, and that of an oxide of Al and Ti 1.5 eV too high. So a change in the barrier for electrons between insulators was no better than predicting none.", "caveats": ["By our own rule, a cell is partly crystallised if its cations' strongest Bragg peak is over half a perfect crystal's. Glassy ones have 0.15 to 0.4 of it, and some lie between.", "The hybrid's gaps of these glasses can miss those of real films by about 2 eV either way. Silica's is 9.9 eV against a measured 8.9 (Afanas'ev and Stesmans, 2000), and MgO's barriers on GaN are 2.3 eV for holes and 0.1 for electrons, against a measured 1.2 and 2.8 (Supardan and colleagues, 2019)."], "quench_ps": 14.7, "partly_crystallised": false, "density_g_cm3": 3.552, "optical_permittivity_zz": 4.396, "gap_ev": {"r2scan": 3.466, "hse06": 4.676, "dielectric_dependent_pbe0": 5.226, "dielectric_dependent_pbe0_with_vibrations": 4.909}, "cations": {"Ti": {"anions_around": 5.143, "median_bond_angstrom": 1.903}, "Zr": {"anions_around": 6.143, "median_bond_angstrom": 2.099}}, "largest_force_left_ev_angstrom": 0.026, "structure_from_learned_potential": {"lattice_angstrom": [[11.379, 0.0, 0.0], [0.0, 11.379, 0.0], [0.0, 0.0, 11.379]], "sites_fractional": [["O", 0.6071, 0.0332, 0.9131], ["O", 0.5768, 0.1021, 0.5383], ["O", 0.8159, 0.2847, 0.1559], ["O", 0.0085, 0.8802, 0.8866], ["O", 0.8407, 0.004, 0.8533], ["O", 0.6833, 0.7069, 0.0559], ["Ti", 0.7371, 0.3307, 0.7408], ["Ti", 0.941, 0.9937, 0.4772], ["Ti", 0.4451, 0.1948, 0.0572], ["Ti", 0.9511, 0.0232, 0.9842], ["Ti", 0.1713, 0.8488, 0.8794], ["Ti", 0.9549, 0.5122, 0.7402], ["Ti", 0.7354, 0.1154, 0.9083], ["O", 0.7072, 0.7892, 0.818], ["O", 0.918, 0.1256, 0.2822], ["O", 0.5892, 0.3758, 0.7356], ["Ti", 0.0665, 0.0446, 0.2588], ["O", 0.6876, 0.2481, 0.3479], ["O", 0.3469, 0.2904, 0.1438], ["Ti", 0.7134, 0.3794, 0.4279], ["O", 0.3254, 0.4978, 0.8716], ["O", 0.9052, 0.1307, 0.5756], ["Zr", 0.7388, 0.1153, 0.2403], ["Ti", 0.9543, 0.2909, 0.2419], ["O", 0.3867, 0.0545, 0.0925], ["O", 0.476, 0.6736, 0.4494], ["O", 0.9815, 0.1692, 0.9348], ["O", 0.6813, 0.6407, 0.6208], ["O", 0.1315, 0.7507, 0.2219], ["O", 0.225, 0.9852, 0.8161], ["Zr", 0.3092, 0.1205, 0.7496], ["Ti", 0.1865, 0.5753, 0.8541], ["O", 0.6833, 0.4823, 0.1312], ["Ti", 0.9261, 0.5586, 0.4247], ["O", 0.1363, 0.3121, 0.5315], ["O", 0.5069, 0.3752, 0.0129], ["O", 0.9875, 0.9081, 0.334], ["O", 0.7298, 0.1678, 0.7415], ["Ti", 0.5501, 0.6908, 0.9747], ["O", 0.2261, 0.9882, 0.2745], ["O", 0.49, 0.8269, 0.9086], ["O", 0.2397, 0.4883, 0.14], ["O", 0.5828, 0.5876, 0.8538], ["Ti", 0.7181, 0.6295, 0.7724], ["O", 0.3499, 0.31, 0.695], ["O", 0.7782, 0.5163, 0.3589], ["O", 0.8109, 0.0655, 0.0604], ["Ti", 0.6824, 0.3382, 0.0713], ["O", 0.032, 0.4101, 0.1603], ["O", 0.5705, 0.4324, 0.4746], ["Ti", 0.4768, 0.982, 0.5639], ["O", 0.9245, 0.3481, 0.388], ["O", 0.6318, 0.9822, 0.2406], ["Zr", 0.0751, 0.5984, 0.1497], ["O", 0.7135, 0.9502, 0.6739], ["O", 0.7684, 0.3276, 0.574], ["O", 0.1779, 0.8289, 0.4642], ["O", 0.7296, 0.2893, 0.9233], ["O", 0.7852, 0.0197, 0.4383], ["O", 0.1262, 0.6426, 0.9874], ["Ti", 0.4493, 0.5163, 0.4227], ["O", 0.1698, 0.3004, 0.9806], ["O", 0.3204, 0.4784, 0.5043], ["O", 0.9464, 0.8996, 0.6044], ["O", 0.4438, 0.6118, 0.0619], ["O", 0.2075, 0.7217, 0.7896], ["Ti", 0.3095, 0.921, 0.1443], ["Ti", 0.4018, 0.4718, 0.1205], ["Ti", 0.5682, 0.9127, 0.8044], ["Zr", 0.8716, 0.8565, 0.7557], ["O", 0.1084, 0.2121, 0.2235], ["O", 0.065, 0.5799, 0.3449], ["Ti", 0.5709, 0.7405, 0.5584], ["Zr", 0.5516, 0.8493, 0.3077], ["O", 0.4495, 0.4826, 0.268], ["Ti", 0.2359, 0.3993, 0.6134], ["O", 0.4916, 0.8279, 0.6635], ["Ti", 0.1827, 0.329, 0.1294], ["O", 0.6622, 0.7168, 0.2879], ["O", 0.1512, 0.2202, 0.757], ["O", 0.4701, 0.0289, 0.7338], ["Ti", 0.0664, 0.7603, 0.3667], ["O", 0.9252, 0.7106, 0.4483], ["O", 0.2447, 0.856, 0.0183], ["Ti", 0.0574, 0.2882, 0.8583], ["O", 0.4055, 0.9376, 0.4185], ["O", 0.6051, 0.8719, 0.481], ["O", 0.1468, 0.5061, 0.6961], ["O", 0.7966, 0.4837, 0.7911], ["O", 0.313, 0.0495, 0.5795], ["O", 0.4041, 0.2068, 0.8947], ["Zr", 0.4466, 0.3764, 0.8356], ["O", 0.0404, 0.467, 0.8732], ["O", 0.8992, 0.6713, 0.757], ["O", 0.098, 0.0626, 0.4422], ["Ti", 0.2405, 0.9721, 0.4456], ["Ti", 0.7291, 0.0804, 0.5876], ["Ti", 0.7431, 0.6253, 0.1853], ["O", 0.0504, 0.9964, 0.1087], ["O", 0.4185, 0.8245, 0.1943], ["O", 0.9463, 0.4905, 0.5745], ["O", 0.6026, 0.1985, 0.1194], ["O", 0.9012, 0.634, 0.1666], ["O", 0.9373, 0.3287, 0.7362], ["Zr", 0.9653, 0.2937, 0.559]]}, "structure_after_r2scan": {"lattice_angstrom": [[11.517, 0.326, 0.217], [0.326, 11.392, -0.118], [0.217, -0.118, 11.056]], "sites_fractional": [["O", 0.6152, 0.0397, 0.9046], ["O", 0.5656, 0.0967, 0.5372], ["O", 0.8063, 0.2886, 0.1621], ["O", 0.0045, 0.8785, 0.8823], ["O", 0.8617, 0.0299, 0.8291], ["O", 0.6457, 0.732, 0.1339], ["Ti", 0.7322, 0.3462, 0.7484], ["Ti", 0.9467, 0.9986, 0.4706], ["Ti", 0.4503, 0.1949, 0.0623], ["Ti", 0.955, 0.0315, 0.9749], ["Ti", 0.1673, 0.8441, 0.8811], ["Ti", 0.9524, 0.5128, 0.7478], ["Ti", 0.7368, 0.1214, 0.893], ["O", 0.72, 0.8117, 0.8219], ["O", 0.9222, 0.1215, 0.2695], ["O", 0.5854, 0.4004, 0.7493], ["Ti", 0.0727, 0.0387, 0.2459], ["O", 0.6945, 0.2381, 0.3697], ["O", 0.3442, 0.2913, 0.1522], ["Ti", 0.719, 0.3797, 0.4312], ["O", 0.3201, 0.4945, 0.8644], ["O", 0.8975, 0.1376, 0.5645], ["Zr", 0.7435, 0.111, 0.2438], ["Ti", 0.9511, 0.2847, 0.2334], ["O", 0.3979, 0.0537, 0.0904], ["O", 0.4568, 0.6661, 0.4907], ["O", 0.9881, 0.1825, 0.9454], ["O", 0.6857, 0.641, 0.6308], ["O", 0.1142, 0.7379, 0.208], ["O", 0.213, 0.9864, 0.8262], ["Zr", 0.3051, 0.1102, 0.7531], ["Ti", 0.1846, 0.5793, 0.8418], ["O", 0.6689, 0.4887, 0.1456], ["Ti", 0.9312, 0.5575, 0.4249], ["O", 0.1378, 0.308, 0.5164], ["O", 0.5022, 0.3745, 0.0152], ["O", 0.9924, 0.9063, 0.3248], ["O", 0.7169, 0.1832, 0.7303], ["Ti", 0.5318, 0.7121, 0.0205], ["O", 0.2302, 0.9741, 0.2598], ["O", 0.4927, 0.8396, 0.9238], ["O", 0.2261, 0.4859, 0.1314], ["O", 0.6105, 0.6246, 0.9006], ["Ti", 0.7244, 0.6474, 0.7867], ["O", 0.3542, 0.2883, 0.6926], ["O", 0.7864, 0.5133, 0.3593], ["O", 0.8131, 0.0674, 0.0511], ["Ti", 0.6733, 0.3415, 0.0785], ["O", 0.0263, 0.4025, 0.1507], ["O", 0.5748, 0.4391, 0.471], ["Ti", 0.4791, 0.971, 0.5586], ["O", 0.9255, 0.34, 0.3863], ["O", 0.6436, 0.9788, 0.2285], ["Zr", 0.0605, 0.5903, 0.1351], ["O", 0.731, 0.9582, 0.6592], ["O", 0.7742, 0.3502, 0.5809], ["O", 0.1844, 0.8179, 0.4486], ["O", 0.7296, 0.2932, 0.9258], ["O", 0.7885, 0.0192, 0.4227], ["O", 0.1162, 0.6559, 0.9749], ["Ti", 0.4404, 0.5166, 0.438], ["O", 0.1835, 0.2945, 0.9706], ["O", 0.3213, 0.4589, 0.5197], ["O", 0.9636, 0.8997, 0.5929], ["O", 0.4224, 0.609, 0.056], ["O", 0.2107, 0.7229, 0.7762], ["Ti", 0.3249, 0.9199, 0.1272], ["Ti", 0.3891, 0.4738, 0.1241], ["Ti", 0.5694, 0.9093, 0.8056], ["Zr", 0.8786, 0.8648, 0.7465], ["O", 0.1093, 0.2039, 0.2133], ["O", 0.0649, 0.5698, 0.3368], ["Ti", 0.593, 0.7264, 0.5293], ["Zr", 0.5651, 0.8471, 0.2877], ["O", 0.4304, 0.4988, 0.2749], ["Ti", 0.2298, 0.3753, 0.6179], ["O", 0.5237, 0.8288, 0.6592], ["Ti", 0.1821, 0.3234, 0.1255], ["O", 0.6525, 0.6968, 0.3562], ["O", 0.1497, 0.2302, 0.7408], ["O", 0.4635, 0.0229, 0.7354], ["Ti", 0.0649, 0.756, 0.362], ["O", 0.9228, 0.7109, 0.4463], ["O", 0.2545, 0.8435, 0.0132], ["Ti", 0.0583, 0.2953, 0.8616], ["O", 0.4079, 0.9301, 0.4007], ["O", 0.6017, 0.8775, 0.4669], ["O", 0.1387, 0.4962, 0.6973], ["O", 0.796, 0.4943, 0.8021], ["O", 0.3064, 0.0319, 0.5803], ["O", 0.4057, 0.2009, 0.9008], ["Zr", 0.4373, 0.364, 0.8325], ["O", 0.0346, 0.4698, 0.8864], ["O", 0.9017, 0.6746, 0.7592], ["O", 0.1003, 0.0576, 0.433], ["Ti", 0.2461, 0.959, 0.438], ["Ti", 0.721, 0.085, 0.5725], ["Ti", 0.7347, 0.6127, 0.221], ["O", 0.0595, 0.9909, 0.0913], ["O", 0.4351, 0.8153, 0.1709], ["O", 0.9513, 0.4896, 0.5753], ["O", 0.6023, 0.2048, 0.1308], ["O", 0.8831, 0.627, 0.1685], ["O", 0.9362, 0.3316, 0.7422], ["Zr", 0.9698, 0.2918, 0.5603]]}, "run_times": ["r²SCAN and HSE06 on the channel's crystal in our DFT code (4 atoms): 11 s on 16 vCPUs (Intel Xeon).", "melt and quench of the insulator on the channel with PET-MAD, 10 runs (282 atoms): 543 to 1,715 s each on 16 vCPUs (AMD EPYC, Intel Xeon).", "r²SCAN relaxation of the stack in our DFT code, 10 runs (372 atoms): 385 to 1,401 s each on 16 vCPUs (Intel Xeon).", "melt, quench and vibrations of the glass with PET-MAD, on its energy's gradient, 6 runs (105 atoms): 2,030 to 4,147 s each on 4 vCPUs (AMD EPYC, Intel Xeon).", "r²SCAN relaxation of the glass in our DFT code, 6 runs (105 atoms): 152 to 513 s each on 16 vCPUs (AMD EPYC, Intel Xeon).", "levels of the glass in our DFT code, once with HSE06 and twice with dielectric-dependent PBE0, 6 runs (105 atoms): 256 to 334 s each on 16 vCPUs (AMD EPYC)."]}